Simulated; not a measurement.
{"formula": "GeSe", "space_group": "Pnma", "property": "core-level binding energy in X-ray photoemission", "of": {"line": "Ge 3d5/2"}, "method": {"name": "HSE06 without the valence electrons' spin–orbit coupling, with a core electron taken out of one atom in a supercell of 48 atoms, and the valence electrons relaxed (ΔSCF)", "program": "dft", "known_error": "In our tests without moments, this calculation in HSE06 put 15 measured lines of elements past Ti too low by 0.4 to 2.8 eV, so only differences between one element's crystals should be set against measurements."}, "notes": ["The hole leaves the supercell charged. The DFT code adds 0.15 eV for its periodic images, with the electrons' permittivity of 12.1 to 13.5 that it gives in r²SCAN.", "Counted from the valence band's top, an energy tells as much of that top as of the atom's charge, and a spectrum that is counted from the Fermi level would lie higher.", "The energies are the calculation's own, with no measured line to set their scale. In the supercell, the DFT code's search for a lower state of the electrons was off. Satellites, vibrations and surfaces are left out.", "The remaining notes are on the crystal's structure and ground state.", "A real form can lie above another if it is made at high pressure or temperature. DFT can also misrank two forms, as r²SCAN puts rutile above anatase, and hcp Co above bcc."], "caution": "The crystal's structure or ground state is in some doubt; see the notes after the results.", "values": {"binding_energy_from_the_valence_band_top_eV": 29.25, "counted_from": "the valence band's top"}, "structure": {"cell": {"a": 10.957, "b": 3.798, "c": 4.547}, "sites": [["Ge", "4c", 0.1242, 0.25, 0.1164], ["Se", "4c", 0.3518, 0.25, 0.9896]], "relaxed_in": "r²SCAN+rVV10", "starting_structure": "a measured one from the Crystallography Open Database"}, "ground_state": {"method": "r²SCAN+rVV10", "program": "dft", "energy_above_hull_meV_per_atom": 29, "magnetic_order": "none"}, "notes_on_the_results": {"notes": ["The same calculation in plain r²SCAN gives 30.16 eV. Part of that difference is the core's own, and alike in all of the element's crystals.", "The remaining notes are on the crystal's structure and ground state.", "The crystal lies 29 meV per atom above another structure of this formula, one from Alexandria in space group R-3m.", "At its size, the gap in r²SCAN+rVV10 is typically 20 to 40% too narrow, by our tests, and can be under half the real one."]}, "run_times": {"this_property": ["HSE06 single point (8 atoms, 48 k-points): 18 s on 16 vCPUs (AMD EPYC).", "r²SCAN DFPT permittivity and Born charges with their ground state (8 atoms, 168 k-points, 840-point k-mesh for the density and further k-points of its own for the field's response): 94 s on 16 vCPUs (AMD EPYC).", "pydefect, image-charge correction: 2 s on 4 vCPUs (Intel Xeon).", "HSE06 ΔSCF core-level binding energy from a ground state and a spin-polarised core-hole run (48 atoms, 8 k-points): 42 min on 32 vCPUs (Intel Xeon).", "r²SCAN+rVV10 single point (8 atoms, 48 k-points): 13 s on 4 vCPUs (Intel Xeon).", "r²SCAN single point (8 atoms, 48 k-points): 14 s on 4 vCPUs (Intel Xeon).", "r²SCAN ΔSCF core-level binding energy from a ground state and a spin-polarised core-hole run (48 atoms, 8 k-points): 2.4 min on 16 vCPUs (AMD EPYC).", "Together these used 24 vCPU-hours."]}}